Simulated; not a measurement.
{"formula": "CsCdMnCl5", "space_group": "C2/c", "property": "effective masses", "method": {"name": "r²SCAN+U+rVV10 without spin–orbit coupling or phonons, as the bare bands' conductivity masses, averaged over each edge's carriers at 300 K", "program": "The DFT code and BoltzTraP2 26.3.1"}, "notes": ["A carrier's mass is the harmonic mean over directions.", "The distance to the next band is the least at one k-point, among the states within 0.1 eV of the edge.", "The moments are held in their order, which a real crystal may have lost at 300 K. Another order, even of nearly the same energy, can halve or double a heavy mass.", "Values are capped at 50 mₑ. A heavier mass is only rough, and the interpolation's noise can make it far too light.", "These masses can depend strongly on the U, and with the same U two codes differed by a quarter in one of our tests. Real carriers in such a crystal may hop as small polarons, which are left out.", "The remaining notes are on the crystal's structure and ground state.", "In our tests on five chlorides and bromides, the gap in r²SCAN with a U was up to 1.5 eV too narrow.", "r²SCAN+U+rVV10 can choose the wrong magnetic order, or give one to a crystal that really has none."], "caution": "Some of these results are doubtful; see the notes after them.", "values": {"electron_mass_mₑ": 0.61, "electron_masses_by_direction_mₑ": {"at 6° from c": 0.47, "along b": 0.7, "at 6° from the normal to the bc plane": 0.75}, "electron_density_of_states_mass_mₑ": 0.6, "effective_density_of_conduction_states_at_300_K_per_cm3": 1.2e+19, "distance_to_the_next_conduction_band_of_its_spin_eV": 0.45, "hole_mass_mₑ": 3.3, "hole_masses_by_direction_mₑ": {"at 3° from the normal to the bc plane": 1.3, "at 3° from c": 6.3, "along b": "over 50"}, "hole_density_of_states_mass_mₑ": 3.9, "effective_density_of_valence_states_at_300_K_per_cm3": 1.9e+20, "distance_to_the_next_valence_band_of_its_spin_eV": 0.01}, "structure": {"cell": {"a": 8.91, "b": 12.218, "c": 9.376, "beta": 111}, "sites": [["Cs", "4e", 0, 0.35, 0.25], ["Cd", "4a", 0, 0, 0], ["Mn", "4e", 0, 0.69, 0.25], ["Cl", "4e", 0, 0.0723, 0.25], ["Cl", "8f", 0.1067, 0.1996, 0.6016], ["Cl", "8f", 0.1924, 0.4191, 0.941]], "relaxed_in": "r²SCAN+U+rVV10 (U = 1.7 eV on Mn)", "starting_structure": "a calculated one from the Alexandria database"}, "ground_state": {"method": "r²SCAN+U+rVV10", "program": "dft", "energy_above_hull_meV_per_atom": 73, "magnetic_order": "antiferromagnetic"}, "notes_on_the_results": {"notes": ["Holes: 1.33 mₑ at 3° from the normal to the bc plane, 6.34 at 3° from c and 260 along b, with a harmonic mean of 3.28. Their density-of-states mass, with all bands and valleys, is 3.90 mₑ. At the edge's own wavevector, the next band of its spin lies 0.15 eV lower. Among the states within 0.1 eV of the edge, that vertical distance falls to about 0.01 eV.", "The magnetic cell is twice as large as the crystal's primitive cell. That folds the bands, so the next band can be the same one, brought from another wavevector."], "on_the_method": {"known_error": "We have no test on magnets or on bands as narrow as its holes', whose masses depend strongly on the functional and the U, and whose real carriers often hop as small polarons."}}, "run_times": {"this_property": ["r²SCAN+U+rVV10 single point with band energies, 7 runs (32 atoms, 48 k-points, spin-polarised): from 89 s (bands at 22 k-points) to 10 min (bands at 160 k-points) on 16 vCPUs (Intel Xeon), summing to 39 min.", "BoltzTraP2, band interpolation and Boltzmann transport (32 atoms, 18 bands, 310 irreducible k-points): 4 s on 4 vCPUs (Intel Xeon).", "Together these used 10 vCPU-hours."]}}